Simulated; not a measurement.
{"formula": "La5IrGe2N", "space_group": "Cmc2_1", "property": "orbital make-up of the electronic states", "method": {"name": "r²SCAN, with Löwdin's projections of the states", "program": "our DFT code", "known_error": "In our tests on 61 crystals, our DFT code and VASP agreed within 0.05 eV on a centre and 1 point on a share nine times in ten, but another choice of orbitals often changes a share by 10 to 60% of itself, and typically moves a centre by 0.1 eV, or by 0.3 for an early metal's d and 0.7 for a metal's p."}, "notes": ["Our DFT code projects the states on free atoms' orbitals, made orthogonal by Löwdin's method, and our own script averages over energy, so counts and shares are approximate.", "A shell's centre is the mean energy of the middle 80% of its filled states, over all its element's atoms, and its marks are the means around their 10% and 90% points. Its count includes its share of the bonds, so a formally empty shell has one too.", "What a shell has below the lowest energy that is counted, as in the 2s bands of N, O and F, is left out, so its count can be short.", "Energies are from the Fermi level, and states are counted down to −12 eV, or −17 for Ge 4s. A shell may have gaps between its marks, so its centre is a mean and needn't be a level. Weight in a distant band can pull a mark far out, and the centre too.", "Densities of states are of both spins, and are converged to about 5%, except beside narrow peaks and in dips. Those at the Fermi level are averaged over about 0.1 eV, so beside a steep edge they take in its tail.", "The rest of the states lies in shells that aren't named, such as most elements' outer s, or in no orbital, as between the atoms. Most metals' empty p shells aren't projected on, so their neighbours' counts and shares take in part of that weight.", "The d shell of La is wide enough to take in part of the neighbours' states, so its weight in the filled states and at the Fermi level can be too high.", "The f shell of La is empty in the free atom, so its count is mixed in from other states, and its weight in the filled states and at the Fermi level depends much on the projection.", "These states are calculated without spin–orbit coupling, which would split Ir 5d."], "caution": "The crystal's structure or ground state is in some doubt; see the notes after the results.", "values": {"filled_shells": {"La 5d": {"electrons_per_atom": 1.9, "centre_eV": -2.26, "lower_mark_eV": -5.1, "upper_mark_eV": -0.6}, "La 4f": {"electrons_per_atom": 0.2, "centre_eV": -1.86, "lower_mark_eV": -3.5, "upper_mark_eV": -0.4}, "Ir 5d": {"electrons_per_atom": 8.0, "centre_eV": -2.7, "lower_mark_eV": -3.3, "upper_mark_eV": -1.7}, "Ge 4s": {"electrons_per_atom": 1.4, "centre_eV": -8.02, "lower_mark_eV": -8.4, "upper_mark_eV": -6.7}, "Ge 4p": {"electrons_per_atom": 3.0, "centre_eV": -1.74, "lower_mark_eV": -3.2, "upper_mark_eV": -0.7}, "N 2p": {"electrons_per_atom": 3.9, "centre_eV": -2.99, "lower_mark_eV": -3.8, "upper_mark_eV": -2.0}}, "states_at_the_fermi_level_per_eV_per_atom": 0.58, "mean_states_per_eV_per_atom_in_ranges_from_the_fermi_level": {"−1.5 to 0 eV": 0.56, "−0.3 to 0 eV": 0.37, "0 to 0.3 eV": 0.61, "0 to 1.5 eV": 0.8}, "shares_at_the_fermi_level_percent": {"La 5d": 61, "Ge 4p": 11, "La 4f": 8, "Ir 5d": 5, "N 2p": 1, "Ge 4s": 1, "the rest": 13}, "states_at_the_fermi_level_per_eV_per_atom_of_its_element": {"La 5d": 0.63, "La 4f": 0.08, "Ir 5d": 0.25, "Ge 4s": 0.014, "Ge 4p": 0.29, "N 2p": 0.069}}, "structure": {"cell": {"a": 4.69, "b": 17.943, "c": 11.038}, "sites": [["La", "4a", 0, 0.0268, 0], ["La", "4a", 0, 0.2636, 0.2768], ["La", "4a", 0, 0.3322, 0.5803], ["La", "4a", 0, 0.361, 0.97], ["La", "4a", 0, 0.4721, 0.2446], ["Ir", "4a", 0, 0.186, 0.9118], ["Ge", "4a", 0, 0.0917, 0.2779], ["Ge", "4a", 0, 0.1447, 0.6758], ["N", "4a", 0, 0.5001, 0.033]], "relaxed_in": "r²SCAN", "starting_structure": "a calculated one from the Alexandria database"}, "ground_state": {"method": "r²SCAN", "program": "our DFT code", "energy_above_hull_meV_per_atom": 26, "magnetic_order": "ferromagnetic", "kind_of_order_is_decided_in_this_method": false}, "notes_on_the_results": {"notes": ["Within 1.5 eV of the Fermi level the density of states, per eV and atom and averaged over about 0.1 eV, is highest (1.16) at the upper end of that range. Within 1.5 eV of the Fermi level it is lowest (0.090) at −0.35 eV.", "The remaining notes are on the crystal's structure and ground state.", "The magnetic order is undecided, since the lowest states are too close to rank with confidence. DFT often gives a metal weak moments that the real one lacks, so this one's may not be real."]}, "run_times": {"this_property": ["Our DFT code, r²SCAN single point with density of states (18 atoms, 256 k-points, 1,350-point k-mesh for the density of states, spin-polarised): 12 min on 16 vCPUs (AMD EPYC)."]}}